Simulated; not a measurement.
{"subject": "Diffusion of one W adatom on Pt(111) with a quarter monolayer of C", "series": ["Adatoms on Pt(111) with a quarter monolayer of C, in which the adatom changes", "W adatoms on Pt(111), with a quarter monolayer of an adsorbate, in which the adsorbate changes"], "substrate": "The cell has Pt₆₄C₄ and one adatom, in 11.10 × 11.10 Å at 60°, and is 23.6 Å high. It was cut from the fcc crystal (a = 3.926 Å in r²SCAN+rVV10), with close-packed rows along x, and its lowest 32 atoms are held. The added element's arrangement is a chosen model, p(2×2) and begun in the fcc hollows, and wasn't compared with others, such as mixed, clustered or misfitted ones. The clean slab was relaxed in each semilocal method, also from one random shake, which found nothing lower by over 0.02 eV. No other reconstruction was tried, whatever the real face does.", "method": {"r²SCAN+rVV10": "Plane-wave PAW in the DFT code, with a cutoff of 570 eV (the middle of a smooth one), 3 × 3 k-points centred on Γ, Gaussian smearing of 0.15 eV extrapolated to zero, and a dipole correction. Spin is collinear, with a free moment. Each site and saddle is converged to 0.03 eV/Å on DFT's own forces, and each saddle's DFT curvature along its path is negative or nearly zero, unless a doubt says otherwise. Forces had an SCF tolerance of 1e-6 eV an atom, which is looser than the default. Each energy had the default, and the program's search for lower electronic states.", "PBEsol": "Converged in the same way at its own lattice constant (-0.2%), with a cutoff of 420 eV. Its points began at r²SCAN+rVV10's, and it had no search of its own for other sites or paths.", "RPBE": "Converged in the same way at its own lattice constant (+1.7%), with a cutoff of 420 eV. Its points began at r²SCAN+rVV10's, and it had no search of its own for other sites or paths.", "search": "The learned potential PET-MAD-S v1.6.0 and then PET-OMAD-S v1.0.0, corrected to this case's 69 r²SCAN+rVV10 points, proposed the structures. From 11 unlike places it found 31 sites and traced 122 paths between sites. Exchange with the surface's atoms isn't covered. Every energy here is DFT's, but which sites a saddle joins, and the stability of each point in other directions, rest on that corrected potential.", "left_out": "The energies have no zero-point or thermal part, and no spin–orbit coupling. The cell is neutral, and the surface has no defects but those named."}, "known_errors": ["No measurement on a strained, capped, alloyed or partly covered metal was compared. Against 87 measured barriers on flat faces, mostly of metals, r²SCAN+rVV10's median error is 26% (0.08 eV), more often too high than too low, which misses our mark of 20%. Between cases that share an adatom or a substrate and differ by over 0.1 eV, it has the right order in 169 of 186 pairs, with a mean error of 47% of the mean difference. The measurements have errors too, and those of different laboratories sometimes differ severalfold. On the 67 that all three have, the median errors are 25% in r²SCAN+rVV10, 26% in PBEsol and 19% in RPBE.", "Against 26 measured adsorption energies of metal atoms, nearly all on metals, r²SCAN+rVV10's median error is 26% (0.53 eV; always guessing the measured median gives 15%), and it binds too strongly in 21. That misses our mark of 10%.", "A harder search from other starts, begun on another potential, was made for 24 random cases of this sort. It changed none of 31 barriers by over 0.03 eV, and 2 more had a value in only one of the searches. Rearranged structures are only met by chance, and it met one over 0.1 eV below the usual search's lowest in 1 of those cases. In one its lowest site was 1.6 eV (20%) higher.", "In 15 random cases on flat metals, two more layers with a finer k-mesh and more vacuum changed barriers by a mean of 0.01 eV (2% of their mean size) and at most 0.03 eV, and adsorption energies by a mean of 0.04 eV (1% or less of their mean size) and at most 0.14 eV. In 1 case the larger cell gave no barrier. In one more the two cells' lowest sites were unlike structures, 2.8 eV apart.", "In 11 random cases on flat metals, a wider cell changed barriers by a mean of 0.01 eV (3% of their mean size) and at most 0.07 eV, and adsorption energies by a mean of 0.04 eV (1% of their mean size) and at most 0.11 eV. In one more the two cells' lowest sites were unlike structures, 1.1 eV apart."], "meanings": "An adsorption energy is from the clean slab and the free atom, and is negative where the atom binds. A barrier for hopping is the highest saddle on the lowest route that was found from the adatom's lowest site to a copy of it, less that site's energy. A structure counts as rearranged, and not as a site, if an atom of the slab has left its place, or if the adatom lies over 2 Å below where it would touch the slab from above (by covalent radii). The capping C isn't counted in that height, so a site may lie between the caps or under them. At a site the C may have moved to the next hollow, but not off the slab.", "doubts": ["Some of these results are doubtful; see the notes after them."], "energies_eV": {"barrier for hopping, in the easiest direction": {"r²SCAN+rVV10": 1.339, "PBEsol": 1.594, "RPBE": 1.347}, "adsorption energy": {"r²SCAN+rVV10": -6.209, "PBEsol": -7.072, "RPBE": -5.669}}, "agreement_between_methods": ["The barrier for hopping spans 0.255 eV among these 3 methods, or 18% of their mean size.", "The adsorption energy spans 1.403 eV among these 3 methods, or 22% of their mean size.", "They agree on the sign of each energy that more than one of them gives."], "rates_per_second": {"about": "At 25, 100, 250 and 400 °C, for crossing one copy of that saddle from the site that its barrier counts from, by transition-state theory with no tunnelling or recrossing. Every method takes r²SCAN+rVV10's prefactors, which treat the adatom alone, on a held slab, as a quantum harmonic oscillator. The prefactors haven't been checked against measurements, and an error of 0.1 eV in a barrier changes a rate 49-fold at 25 °C and 5.6-fold at 400 °C.", "hopping, in the easiest direction": {"prefactor": "6.6e12, 6.5e12, 6.4e12, 6.4e12 (from vibrations of 3.9, 5.5 and 6.0 THz at the site, and 4.0 and 5.1 THz across the saddle)", "r²SCAN+rVV10": "1.5e-10, 5.3e-6, 8.1e-1, 6.0e2", "PBEsol": "7.5e-15, 1.9e-9, 2.8e-3, 7.4e0", "RPBE": "1.1e-10, 4.2e-6, 6.8e-1, 5.2e2", "fastest_over_slowest": "2.0e4, 2.8e3, 2.9e2, 81"}}, "routes_in_r²SCAN+rVV10": {"barrier for hopping, in the easiest direction": "Routes of this height span the whole plane. On the corrected potential one of them has 17 moves, of 2.2, 0.0, 0.4, 0.7, 0.2, 0.2, 0.1, 0.3, 0.1, 0.1, 0.3, 0.1, 0.2, 0.2, 0.7, 0.3 and 0.1 Å, and advances by (2.8, 4.8) Å. A move of under 0.3 Å is the surface's own rearrangement, such as a dimer's flip."}, "sites_and_saddles_in_r²SCAN+rVV10": {"lowest site": {"nearest_neighbours_A": "1 C at 1.95, 1 C at 1.97, 1 Pt at 2.59, 1 Pt at 2.60, 1 Pt at 2.65, 1 Pt at 2.75", "height_over_the_clean_slab's_outermost_atom_A": 0.87, "most_displaced_atom_of_the_slab": "C, by 1.60 Å, with its neighbours 1 Pt at 1.87, 1 Pt at 1.90, 1 Pt at 1.91 Å", "adatom's_Bader_charge_e": 1.42, "adatom's_Hirshfeld_moment_muB": 0.0, "change_in_the_work_function_eV": -0.91, "atoms_around_the_adatom_A": "W 0.00 0.00 0.00; C 0.23 -1.82 -0.66; C 1.65 0.80 -0.70; Pt 0.29 1.57 -2.04; Pt -1.18 -1.12 -2.03; Pt -2.29 1.01 -0.88; Pt 1.81 -0.99 -1.82; C -2.38 2.88 -0.90; Pt 0.35 -3.46 -1.69; Pt 3.23 1.49 -1.58"}, "saddle of the hop": {"energy_over_the_lowest_site_eV": 1.339, "nearest_neighbours_A": "1 C at 1.97, 1 Pt at 2.46, 1 Pt at 2.61, 1 Pt at 2.63", "height_over_the_clean_slab's_outermost_atom_A": 1.08, "most_displaced_atom_of_the_slab": "Pt, by 0.79 Å", "adatom's_Bader_charge_e": 1.14, "adatom's_Hirshfeld_moment_muB": -1.73, "cell's_moment_muB": 1.01, "change_in_the_work_function_eV": -0.89, "adatom's_rough_share_of_the_motion_along_the_path": 0.61, "atoms_around_the_adatom_A": "W 0.00 0.00 0.00; C 1.58 0.80 -0.87; Pt 0.22 0.00 -2.45; Pt -2.25 0.10 -1.32; Pt -0.90 -2.14 -1.24; Pt -1.10 2.43 -2.15; Pt 1.67 2.46 -1.96; Pt 1.65 -2.37 -2.18; Pt 3.05 0.03 -1.96; C -3.96 0.85 -1.01"}, "other site 1": {"energy_over_the_lowest_site_eV": 0.043, "nearest_neighbours_A": "2 C at 1.95, 2 Pt at 2.60, 1 Pt at 2.75, 1 Pt at 2.76", "height_over_the_clean_slab's_outermost_atom_A": 0.85, "most_displaced_atom_of_the_slab": "C, by 1.53 Å, with its neighbours 1 Pt at 1.95, 1 W at 1.95 Å", "adatom's_Bader_charge_e": 1.39, "adatom's_Hirshfeld_moment_muB": 0.69, "cell's_moment_muB": 1.57, "change_in_the_work_function_eV": -0.86, "atoms_around_the_adatom_A": "W 0.00 0.00 0.00; C 0.23 -1.83 -0.61; C 1.70 0.72 -0.62; Pt -1.15 -1.14 -2.03; Pt 0.41 1.57 -2.03; Pt -2.12 1.22 -1.27; Pt 1.83 -1.05 -1.78; Pt 0.32 -3.49 -1.64; Pt 3.18 1.46 -1.64"}}, "clean_surface": {"work_function_eV": {"r²SCAN+rVV10": 5.79, "PBEsol": 5.75, "RPBE": 5.55}, "top_layer's_d_band_centre_from_the_Fermi_level_eV": {"r²SCAN+rVV10": {"Pt": -2.78}}}, "free_atom": {"moment_muB": {"r²SCAN+rVV10": 6.0, "PBEsol": 6.0, "RPBE": 6.0}, "note": "Each is that method's lowest state, while the real atom has 4 unpaired electrons (by ASE's table)."}, "notes_on_the_results": {"doubts": ["For the clean slab, the program warned in r²SCAN+rVV10 that it couldn't rule out a lower magnetic state.", "For the lowest site and other site 1, the program warned in r²SCAN+rVV10 that it couldn't confirm the electronic state as the lowest."]}, "run_times": ["r²SCAN+rVV10 relaxation of a bulk metal in the DFT code (1 atoms): 10 s on 8 vCPUs (AMD EPYC).", "r²SCAN+rVV10 relaxation of a clean slab (68 atoms): 1,441 s on 16 vCPUs (AMD EPYC).", "search for sites and paths on the learned potential PET-MAD-S v1.6.0 (69 atoms): 1,159 s on 8 vCPUs (Intel Xeon).", "r²SCAN+rVV10 single points that steer the search in the DFT code, 20 runs (69 atoms): 279 to 1,687 s each on 16 vCPUs (AMD EPYC, AMD EPYC 9755, Intel Xeon, Intel Xeon 6975P-C).", "search for sites and paths on the learned potential PET-OMAD-S v1.0.0, corrected to the DFT points so far, 9 runs (69 atoms): 915 to 3,113 s each on 16 vCPUs (AMD EPYC, Intel Xeon).", "r²SCAN+rVV10 points that settle a minimum, and its search for lower states, in the DFT code (69 atoms): 2,582 s on 16 vCPUs (AMD EPYC).", "r²SCAN+rVV10 points that settle a saddle, and its search for lower states, in the DFT code, 4 runs (69 atoms): 2,272 to 4,592 s each on 16 vCPUs (AMD EPYC, Intel Xeon).", "r²SCAN+rVV10 points that settle a minimum, and its search for lower states, in the DFT code (69 atoms): 86 s on one H100.", "r²SCAN+rVV10 single points that steer the search in the DFT code, 3 runs (69 atoms): 19 to 30 s each on one H100.", "r²SCAN+rVV10 points that settle a saddle, and its search for lower states, in the DFT code (69 atoms): 126 s on one H100.", "r²SCAN+rVV10 single point of a clean slab, with the search for lower states, in the DFT code (68 atoms): 2,912 s on 16 vCPUs (Intel Xeon 6975P-C).", "r²SCAN+rVV10 states of a free atom in the DFT code (1 atoms): 43 s on 8 vCPUs (AMD EPYC).", "r²SCAN+rVV10 single points for the adatom's vibrations in the DFT code, 2 runs (69 atoms): 28 to 49 s each on one H100.", "PBEsol relaxation of a bulk metal in the DFT code (1 atoms): 7 s on 8 vCPUs (AMD EPYC).", "PBEsol relaxation of a clean slab, 2 runs (68 atoms): 65 to 326 s each on 16 vCPUs (AMD EPYC, Intel Xeon).", "PBEsol single point of a clean slab, with the search for lower states, in the DFT code (68 atoms): 373 s on 16 vCPUs (AMD EPYC 9755).", "PBEsol states of a free atom in the DFT code (1 atoms): 13 s on 8 vCPUs (AMD EPYC).", "PBEsol points that settle a minimum, and its search for lower states, in the DFT code, 2 runs (69 atoms): 33 to 36 s each on one H100.", "PBEsol points that settle a saddle, and its search for lower states, in the DFT code, 2 runs (69 atoms): 41 to 52 s each on one H100.", "RPBE relaxation of a bulk metal in the DFT code (1 atoms): 8 s on 8 vCPUs (AMD EPYC).", "RPBE relaxation of a clean slab, 2 runs (68 atoms): 33 to 529 s each on 16 vCPUs (AMD EPYC, AMD EPYC 9755).", "RPBE single point of a clean slab, with the search for lower states, in the DFT code (68 atoms): 411 s on 16 vCPUs (AMD EPYC).", "RPBE states of a free atom in the DFT code (1 atoms): 13 s on 8 vCPUs (AMD EPYC).", "RPBE points that settle a minimum, and its search for lower states, in the DFT code, 2 runs (69 atoms): 36 to 44 s each on one H100.", "RPBE points that settle a saddle, and its search for lower states, in the DFT code, 2 runs (69 atoms): 48 to 49 s each on one H100."]}